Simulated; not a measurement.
{"formula": "La3Pd3Ag", "space_group": "C2/m", "property": "Bader charges", "method": {"name": "r²SCAN, with Bader's analysis of the density", "program": "our DFT code", "known_error": "In our tests on over 100 crystals, our DFT code's and VASP's mean charges of an element differed by 0.01 e in the median, and by about 0.3 e at most, in perchlorates, where our DFT code's match a calculation with all the electrons."}, "notes": ["Sites are numbered by element in the order of the structure's list, and are given only where an element's atoms differ by 0.05 e or more.", "A Bader charge is not an oxidation state: in a salt it's usually smaller, and in an alloy it also counts how the atoms share the space.", "Our own script averages the atoms' charges, and gives any maximum of the density on a bond between two like atoms of a non-metal or metalloid to those atoms.", "Electrons between the atoms, as in an electride, count as an atom's unless the density has a maximum there."], "structure": {"cell": {"a": 12.249, "b": 4.145, "c": 14.675, "beta": 111.39}, "sites": [["La", "4i", 0.026, 0, 0.3832], ["La", "4i", 0.1029, 0, 0.9239], ["La", "4i", 0.2315, 0, 0.2301], ["Pd", "4i", 0.3762, 0, 0.9226], ["Pd", "4i", 0.3825, 0, 0.4461], ["Pd", "4i", 0.4862, 0, 0.7726], ["Ag", "4i", 0.2701, 0, 0.5907]], "relaxed_in": "r²SCAN", "starting_structure": "a calculated one from the Alexandria database"}, "values": {"mean_charges_e": {"La": 1.41, "Pd": -1.24, "Ag": -0.51}, "charges_of_unlike_sites_e": {"La1": 1.45, "La2": 1.38, "La3": 1.4, "Pd1": -1.41, "Pd2": -0.92, "Pd3": -1.39}, "mean_basin_volumes_Å3": {"La": 23.7, "Pd": 26.7, "Ag": 22.3}}, "ground_state": {"method": "r²SCAN", "program": "our DFT code", "energy_above_hull_meV_per_atom": 46, "magnetic_order": "none"}, "run_times": {"this_property": ["Our DFT code, r²SCAN single point with Bader charges (14 atoms, 288 k-points): 45 s on 16 vCPUs (Intel Xeon)."]}}